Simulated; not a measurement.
{"fragment": "Hf(cyclo[CCHCHCHCH])CpCl2", "formula": "HfC10H9Cl2", "abbreviations": {"Cp": "cyclopentadienyl, C5H5"}, "face": "HfN(100)", "about": "Part of a network of reactions for the thermal atomic layer deposition of HfN on itself. The slab was cut from the crystal at rev-vdW-DF2's lattice (a = 4.529 Å), and is 6.9 Å thick, with its lowest 50% of atoms held and Hf and N outermost. In rev-vdW-DF2 it had the lowest surface energy of 6 endings with the film's own formula, of 6 low-index faces that aren't polar, each in its smallest cell. In rev-vdW-DF2's tests of this slab with Cl, CO and an adatom, a finer k-mesh than the energies' moved an energy of adsorption by up to 0.02 eV (1.1%), a wider cell (where the site was the same) by 0.01 eV (0.6%), and more held layers by 0.07 eV (3.0%), where the percentages are of those energies' mean size. Its low work function can bring the program's warning of density in the vacuum, but 7.5 Å more vacuum moved the energies of NH₃, NH₂ and Br by at most 0.001 eV (0.1% of their binding). Vibrations are taken on a rigid slab, so by the reduced mass the stretch of a bond to one of its N, other than H's, can be a quarter or more too low.", "method": "Plane-wave PAW DFT. rev-vdW-DF2 made the structures and vibrations, from starts that learned potentials proposed, and r²SCAN+rVV10, optB88-vdW and RPBE are single points on those structures. optB88-vdW is close kin to rev-vdW-DF2, so their agreement shows little, and RPBE has no dispersion, so it binds large fragments too weakly. A star marks what is adsorbed. Each fragment is alone in its cell on a clean face, where a film that grows is crowded and rough. Energies are electronic, with no zero-point energy unless they say so. The slab is Hf60N60, with its lowest 60 atoms held, in a cell of 1.54 nm² by 27.5 Å, with a dipole correction. Its k-mesh is 2×2 shifted for structures and 3×3 shifted for energies, which are extrapolated from a Gaussian smearing of 0.2 eV. Each energy had a search for lower electronic states. rev-vdW-DF2's also tested for a magnet, and the other methods have spin only where it found one. Free molecules and solids were relaxed in rev-vdW-DF2 too, in cells and meshes of their own, and each method has one cutoff for them and the slab. Atoms count as bonded within 1.22 times the sum of their covalent radii plus 0.1 Å, and hollows of different stacking aren't told apart. Wavenumbers are with the slab held still, so by the reduced mass the stretch of a bond to one of its atoms is too low, by up to about half where that atom is much the lighter.", "search": "The learned potential PET-MAD relaxed 112 starts, which were made by docking it at random sites. It then tried 96 changes to the lowest. Another learned potential relaxed 144 more starts. DFT relaxed 4 of the proposed structures.", "known_errors": ["Against 9 binding energies of H, O and small molecules on Ru, Rh and Ir, derived from measurements, the mean absolute error was 0.33 eV (29% of the mean size) in rev-vdW-DF2, 0.49 (43%) in r²SCAN+rVV10, 0.33 (29%) in optB88-vdW and 0.29 (25%) in RPBE. In rev-vdW-DF2, all of them were too strong. RPBE's error is mostly that of NH₃ and two alkanes, which it binds too weakly or not at all. In rev-vdW-DF2, 7 differences between them of over 0.2 eV (0.61 on average) were 25% off, and 100% had the right sign. So rev-vdW-DF2 missed our pass mark (0.2 eV and 25%, with differences under 50% off and 85% right in sign). Trends between faces are barely tested. No measured case had a halogen, a precursor or a large ligand, or was on Mo or a compound.", "In all 26 whole reactions that were checked against tabulated enthalpies (of metal halides, carbonyls and RuO₄), all four methods put the way from the gaseous precursor to the film too far uphill, by a mean 1.6 to 1.9 eV a molecule (47% to 57% of the mean size). Their spread doesn't show this error, and how it's shared among the steps is unknown.", "A random 75 early fragments were searched again, about three times as hard and from another seed. In rev-vdW-DF2 that found a state over 0.1 eV lower (3% of a mean formation energy) in 6 of them, by at most 0.8 eV. The larger ones among them had had about 50 to 65 starts on PET-MAD, where later ones have 112."], "first_starts_that_became_something_else_on_PET-MAD": {"Hf(cyclo[CCHCHCHCH])CpCl* + Cl*": 4, "Hf([CH]1[CH][CH][C]([CH]2[CH][CH][CH][CH]2)[CH]1)Cl2*": 2, "HfH(cyclo[CCHCHCHCH])2Cl* + Cl*": 1, "HfH(cyclo[CCHCHCHCH])2Cl2*": 1}, "formation_energy_eV": {"reaction": "Hf(solid) + 10 CH4(g) + 2 HCl(g) → Hf(cyclo[CCHCHCHCH])CpCl2* + 16.5 H2(g)", "rev-vdW-DF2": 3.62, "r²SCAN+rVV10": 4.04, "optB88-vdW": 3.09, "RPBE": 7.68, "range": "4.59 eV, 100% of their mean size (0.95 eV without RPBE)", "signs": "agree"}, "in_rev-vdW-DF2": {"bonded": "Hf to 4 Hf and 1 N; C to 1 Hf (×2); Cl to 1 Hf (×2)", "bonds_to_the_slab_Å": {"Hf1–N(s)": [2.29], "Hf1–Hf(s)": [3.1, 3.11, 3.45, 3.47], "C12–Hf(s)": [2.34], "C13–Hf(s)": [2.83], "Cl21–Hf(s)": [2.58], "Cl22–Hf(s)": [2.53]}, "own_bonds_Å": {"Hf1–C2": 2.55, "Hf1–C4": 2.51, "C2–C4": 1.42, "Hf1–C6": 2.51, "C4–C6": 1.43, "Hf1–C8": 2.51, "C6–C8": 1.42, "Hf1–C10": 2.53, "C2–C10": 1.42, "C8–C10": 1.42, "Hf1–C12": 2.41, "C12–C13": 1.45, "C13–C15": 1.42, "C15–C17": 1.42, "C12–C19": 1.46, "C17–C19": 1.41, "Hf1–Cl21": 2.59, "Hf1–Cl22": 2.77}, "bader_charge_e": -1.47, "bader_charges_e": {"Hf1": 1.78, "C2": -0.11, "C4": -0.26, "C6": -0.17, "C8": -0.13, "C10": -0.16, "C12": -0.61, "C13": -0.17, "C15": -0.16, "C17": -0.12, "C19": -0.16, "Cl21": -0.71, "Cl22": -0.72}, "work_function_eV": {"clean": 2.87, "with_it": 3.32}, "d_band_centre_of_the_bonded_atoms_when_clean_eV": 1.44, "largest_move_of_a_slab_atom_Å": 0.21, "wavenumbers_cm-1": "58 62 68 80 92 117 127 134 159 165 170 189 196 217 228 241 246 256 263 279 335 580 592 596 637 686 720 732 767 778 792 812 822 825 832 835 857 885 980 983 1006 1025 1036 1046 1059 1086 1111 1116 1236 1248 1322 1350 1359 1383 1385 1410 1418 3026 3054 3073 3085 3097 3119 3134 3168 3175", "poses_and_their_eV_above_it_on_the_structures_mesh": [["Hf to 4 Hf and 1 N; C to 1 Hf (×2); Cl to 1 Hf (×2)", 0.0], ["Hf to 4 Hf and 1 N; C to 1 Hf (×2); Cl to 1 Hf (×2)", 0.13], ["C to 1 Hf; Cl to 1 Hf (×2)", 0.88]], "structure_Å": "Hf1 0.00 0.00 2.32; C2 0.25 -2.06 3.80; H3 1.22 -2.55 3.88; C4 -0.74 -2.34 2.83; H5 -0.76 -3.22 2.18; C6 -1.86 -1.49 3.10; H7 -2.80 -1.51 2.56; C8 -1.52 -0.66 4.20; H9 -2.15 0.11 4.63; C10 -0.21 -1.01 4.63; H11 0.33 -0.56 5.46; C12 -1.86 1.53 2.29; C13 -1.85 2.98 2.39; H14 -0.93 3.57 2.46; C15 -3.15 3.49 2.65; H16 -3.39 4.52 2.92; C17 -4.04 2.39 2.69; H18 -5.10 2.42 2.96; C19 -3.28 1.22 2.45; H20 -3.70 0.22 2.57; Cl21 1.39 2.18 2.58; Cl22 2.63 -0.85 2.51; Hf(s) -1.61 1.24 -0.02; Hf(s) 1.54 2.04 0.00; Hf(s) -0.80 -1.89 -0.02; Hf(s) 2.34 -1.11 0.01; N(s) 0.38 0.10 0.06; Hf(s) -2.34 4.32 -0.05"}, "run_times": ["a search for a fragment's poses with the learned potential PET-MAD (142 atoms): 1,166 s on 16 vCPUs (AMD EPYC).", "relaxations with a learned potential, and not DFT (142 atoms): 17 s on one shared H100.", "rev-vdW-DF2 relaxation of a slab, 5 runs (120 to 142 atoms): 125 to 3,186 s each on 16 vCPUs (AMD EPYC, Intel Xeon).", "a run of the DFT code that needed more memory, 2 runs (120 to 142 atoms): 231 to 345 s each on 16 vCPUs (AMD EPYC).", "rev-vdW-DF2 single point on a slab, with a search for lower electronic states, 2 runs (120 to 142 atoms): 834 to 1,102 s each on 32 vCPUs (AMD EPYC, Intel Xeon).", "r²SCAN+rVV10 single point on a slab, with a search for lower electronic states, 2 runs (120 to 142 atoms): 792 to 994 s each on 16 vCPUs (Intel Xeon).", "optB88-vdW single point on a slab, with a search for lower electronic states, 2 runs (120 to 142 atoms): 323 to 404 s each on 16 vCPUs (Intel Xeon).", "RPBE single point on a slab, with a search for lower electronic states, 2 runs (120 to 142 atoms): 206 to 226 s each on 16 vCPUs (Intel Xeon).", "rev-vdW-DF2 single point on a slab, with a search for lower electronic states (120 atoms): 122 s on 16 vCPUs (AMD EPYC).", "rev-vdW-DF2 force constants of an adsorbate by finite differences in the DFT code, 4 runs (142 atoms): 1,303 to 4,438 s each on 16 vCPUs (AMD EPYC, Intel Xeon)."]}